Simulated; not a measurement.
{"formula": "Sr2GaIrO6", "space_group": "C2/m", "property": "magnetic ground state among collinear orders", "method": {"name": "r²SCAN", "program": "The DFT code, and the DFT code for spin–orbit coupling, in r²SCAN's locally collinear form", "known_error": "On oxides and halides that come out as metals without a U in our tests, it told rightly whether a magnet has a net moment or is an antiferromagnet in 25 of 44, and gave moments to 32 of 38 that have no magnetic order. Its competing phases and elements may have used one too. Put on one zero, their energies agreed within 0.13 meV per atom in nine of ten, but about one magnetic run in fifty ended in another state."}, "notes": ["The moments are spins alone, and a site's is that within a sphere whose radius is about 0.4 of its atom's shortest bond. That holds only a third to three quarters of a 4d or 5d ion's spin.", "A label such as O1 counts that element's sites, in the structure's order.", "The values with spin–orbit coupling rest on a further run, with no atom moved and the spins started along c. All the others leave it out.", "Without a U, r²SCAN can turn an insulating oxide or halide with moments into a metal.", "The magnetic orders were compared without spin–orbit coupling, which is strong on Ir, and can change which is lowest.", "r²SCAN can give a metal moments that are too large, or that the real one lacks, and can choose the wrong order."], "caution": "Some of these results are doubtful; see the notes after them.", "structure": {"cell": {"a": 9.556, "b": 5.5, "c": 5.577, "beta": 125.58}, "sites": [["Sr", "4i", 0.2496, 0, 0.7486], ["Ga", "2a", 0, 0, 0], ["Ir", "2d", 0, 0.5, 0.5], ["O", "4i", 0.2496, 0, 0.2025], ["O", "8j", 0.0244, 0.2504, 0.274]], "relaxed_in": "r²SCAN", "starting_structure": "a calculated one, made by putting other elements into a structure from the Materials Project or the Crystallography Open Database and relaxing it with the learned potential PET-OMat"}, "values": {"magnetic_order": "antiferromagnetic", "kind_of_order_is_decided_in_this_method": false, "net_moment_μB_per_formula_unit": 0.0, "site_moments_μB": {"Ir": [0.76, -0.76], "O1": [0.12, -0.12], "O2": [0.11, -0.11]}, "with_spin_orbit": {"sizes_of_spin_moments_μB": {"Ir": 0.64}}, "without_it_on_the_same_k_points": {"sizes_of_spin_moments_μB": {"Ir": 0.77}}, "list_of_orders": [{"order": "the ground state's order (spins opposed in 2/5 of the Ir–Ir pairs at 5.52 Å and all at 5.57 Å)", "energy_meV_per_magnetic_atom": -0.2}, {"order": "parallel spins", "energy_meV_per_magnetic_atom": 0}, {"order": "spins opposed in 1/5 of the Ir–Ir pairs at 5.52 Å and half at 5.57 Å", "energy_meV_per_magnetic_atom": 4.5}, {"order": "spins opposed in 3/5 of the Ir–Ir pairs at 5.52 Å and none at 5.57 Å", "energy_meV_per_magnetic_atom": 8.4}]}, "ground_state": {"method": "r²SCAN", "program": "The DFT code, and the DFT code for spin–orbit coupling, in r²SCAN's locally collinear form", "energy_above_hull_meV_per_atom": 17}, "notes_on_the_results": {"notes": ["By their coarse meshes of k-points, the list's energies can be several meV off.", "The magnetic order is undecided, since the lowest states are too close to rank with confidence. One of them has a net moment of 2.0 μB per formula unit, and the values are for another. Spins are opposed in 2/5 of the Ir–Ir pairs at 5.51 Å and in all at 5.58 Å.", "This is the lowest state found from nine collinear starts. The list's distances and energies, per Ir, are from rougher runs with fewer k-points, on the structure relaxed from parallel spins. With the two compared states relaxed and with the full k-points, this state lies 0.7 meV per Ir below parallel spins. The list leaves out further states, from +5.4 up.", "Spin–orbit coupling takes the ground state's density of states at the Fermi level from 0.28 to 0.18 per eV per atom.", "By the formula's charges, its Ir has four 5d electrons, and in an octahedron spin–orbit coupling usually leaves such an ion with no moment (J = 0). So the real crystal may well have no moments on Ir, and no order of them. In our tests K₂OsBr₆ and Ba₂YIrO₆ kept their moments even with the coupling, though both are really non-magnetic (Warzanowski et al., doi:10.1103/PhysRevB.108.125120, 2023; and Hammerath et al., arXiv:1707.06027, 2017).", "With spin–orbit coupling, Ir's spin density can point many ways within each atom, and r²SCAN has no unique form for that. The run with it takes the locally collinear form, which follows the spin's direction at each point. The gap and Ir's spin can depend strongly on that choice, and on the code. The projected form, which is the DFT code's default and takes only the spin along one axis, tends to give narrower gaps, and the multicollinear form wider ones. None is known to be the most accurate.", "The integral of the spin density's size, whatever its direction, is 1.62 μB per formula unit with the coupling and 1.90 without it."]}}